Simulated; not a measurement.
{"series": "Reduction of M(IV) with 2 × fluoride, at a net charge of +2, to M(III), with no proton", "what_changes": "the element M", "about": "These values are gathered from the members' own records, and the series may have further members that aren't given here. A pair of members is compared in the methods that have both. The methods disagree on it if two put it in opposite orders, each by more than any stated margin, and it's otherwise too close to tell if one is within that margin. Signs are counted likewise. A percentage is null where the mean size is within the margin. Agreement between methods doesn't show that they're right.", "quantities": [{"quantity": "standard potential against the hydrogen electrode, in V, with 12 outer waters", "methods_and_checks": ["Single points in def2-TZVPD and SMD water, with any CCSD(T) in a local approximation (DLPNO) and near its basis limit, on B3LYP-D4's structures and vibrations of the lowest forms that a learned potential proposed, at 25 °C. Any CCSD(T) has ωB97M-V's outer waters. All methods share their arrangements, which scatter by about 6 kJ/mol a solute, so small differences between members may be chance. Against 76 potentials that were measured, or follow from measured constants, ωB97M-V's values with 12 outer waters were 0.20 V off on average (34% of their mean size), with a mean error of +0.12. The other methods' average misses were: PBE0-D3(BJ) 0.19, r²SCAN-D4 0.31, CCSD(T) 0.08 (on 12). Between like-charged cases that differ only in the ion or the ligand, the 104 changes were off by 35% of their measured mean size, and 96% of the 83 of 0.2 V or more had the right sign. Within one oxidation state, the 46 changes were off by 14% of their measured mean size, and 100% of the 35 of 0.2 V or more had the right sign. The check of ωB97M-V, whose marks were 0.3 V, 50% and 85%, was passed."], "members": [{"member": "Ti", "note": "[TiF₂(H₂O)₄]²⁺ + e⁻ ⇌ [TiF₂(H₂O)₄]⁺.", "ωB97M-V": 0.62, "PBE0-D3(BJ)": 0.46, "r²SCAN-D4": -0.13}, {"member": "Ru", "note": "[RuF₂(H₂O)₄]²⁺ + e⁻ ⇌ [RuF₂(H₂O)₄]⁺. Its record lists a doubt.", "ωB97M-V": 1.48, "PBE0-D3(BJ)": 1.2, "r²SCAN-D4": 0.75}, {"member": "Ce", "note": "[CeF₂(H₂O)₆]²⁺ + e⁻ ⇌ [CeF₂(H₂O)₆]⁺.", "ωB97M-V": 1.69, "PBE0-D3(BJ)": 1.72, "r²SCAN-D4": 0.76}], "agreement": {"margin": 0.05, "all methods": {"on_each_member's_sign": {"agree": 2, "disagree": 1}, "on_each_pair's_order": {"agree": 2, "disagree": 0, "too_close_to_tell": 1}}, "PBE0-D3(BJ) against ωB97M-V": {"on_each_member's_sign": {"agree": 3, "disagree": 0}, "on_each_pair's_order": {"agree": 3, "disagree": 0}, "mean_difference": -0.137, "mean_absolute_difference_as_percent_of_the_mean_size": 12.4, "mean_absolute_difference_in_changes_between_members_as_percent_of_their_mean_size": 29.0}, "r²SCAN-D4 against ωB97M-V": {"on_each_member's_sign": {"agree": 2, "disagree": 1}, "on_each_pair's_order": {"agree": 2, "disagree": 0, "too_close_to_tell": 1}, "mean_difference": -0.803, "mean_absolute_difference_as_percent_of_the_mean_size": 63.6, "mean_absolute_difference_in_changes_between_members_as_percent_of_their_mean_size": 18.7}}}, {"quantity": "standard potential against the hydrogen electrode, in V, with no outer waters", "methods_and_checks": ["Single points in def2-TZVPD and SMD water, with any CCSD(T) in a local approximation (DLPNO) and near its basis limit, on B3LYP-D4's structures and vibrations of the lowest forms that a learned potential proposed, at 25 °C. Each species' form was chosen by ωB97M-V, allowing for outer waters, and so needn't be its lowest without them, or in another method. Against 76 potentials that were measured, or follow from measured constants, ωB97M-V's values with no outer waters were 0.47 V off on average (83% of their mean size), with a mean error of +0.43. The other methods' average misses were: PBE0-D3(BJ) 0.36, r²SCAN-D4 0.27, LC-ωPBE-D3(BJ) 0.44, CCSD(T) 0.29 (on 12). Between like-charged cases that differ only in the ion or the ligand, the 104 changes were off by 29% of their measured mean size, and 99% of the 83 of 0.2 V or more had the right sign. Within one oxidation state, the 46 changes were off by 18% of their measured mean size, and 100% of the 35 of 0.2 V or more had the right sign. The check of ωB97M-V, whose marks were 0.3 V, 50% and 85%, was missed."], "members": [{"member": "Ti", "note": "[TiF₂(H₂O)₄]²⁺ + e⁻ ⇌ [TiF₂(H₂O)₄]⁺.", "ωB97M-V": 1.25, "PBE0-D3(BJ)": 0.95, "r²SCAN-D4": 0.46, "LC-ωPBE-D3(BJ)": 1.17}, {"member": "Ru", "note": "[RuF₂(H₂O)₄]²⁺ + e⁻ ⇌ [RuF₂(H₂O)₄]⁺. Its record lists a doubt.", "ωB97M-V": 1.99, "PBE0-D3(BJ)": 1.53, "r²SCAN-D4": 1.12, "LC-ωPBE-D3(BJ)": 1.7}, {"member": "Ce", "note": "[CeF₂(H₂O)₇]²⁺ + e⁻ ⇌ [CeF₂(H₂O)₆]⁺ + H₂O.", "ωB97M-V": 1.83, "PBE0-D3(BJ)": 1.76, "r²SCAN-D4": 0.77, "LC-ωPBE-D3(BJ)": 2.18}], "agreement": {"margin": 0.05, "all methods": {"on_each_member's_sign": {"agree": 3, "disagree": 0}, "on_each_pair's_order": {"agree": 2, "disagree": 1}}, "PBE0-D3(BJ) against ωB97M-V": {"on_each_member's_sign": {"agree": 3, "disagree": 0}, "on_each_pair's_order": {"agree": 2, "disagree": 1}, "mean_difference": -0.277, "mean_absolute_difference_as_percent_of_the_mean_size": 16.4, "mean_absolute_difference_in_changes_between_members_as_percent_of_their_mean_size": 52.7}, "r²SCAN-D4 against ωB97M-V": {"on_each_member's_sign": {"agree": 3, "disagree": 0}, "on_each_pair's_order": {"agree": 3, "disagree": 0}, "mean_difference": -0.907, "mean_absolute_difference_as_percent_of_the_mean_size": 53.6, "mean_absolute_difference_in_changes_between_members_as_percent_of_their_mean_size": 36.5}, "LC-ωPBE-D3(BJ) against ωB97M-V": {"on_each_member's_sign": {"agree": 3, "disagree": 0}, "on_each_pair's_order": {"agree": 2, "disagree": 1}, "mean_difference": -0.00667, "mean_absolute_difference_as_percent_of_the_mean_size": 14.2, "mean_absolute_difference_in_changes_between_members_as_percent_of_their_mean_size": 86.5}}}]}